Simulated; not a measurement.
{"formula": "RbSc5Se8", "space_group": "C2/m", "property": "electric field gradients and quadrupole couplings", "method": {"name": "r²SCAN+rVV10", "program": "dft", "known_error": "In our tests on 74 crystals, 83 quadrupole couplings of various elements lay typically 10% from the measured ones, and within 25% four times in five, though small ones can be far off."}, "notes": ["The gradients are for atoms at rest. Vzz is the tensor's principal value of largest size. A coupling is the size of eQVzz/h, for the isotope's tabulated quadrupole moment Q (Stone, IAEA, INDC(NDS)-0833, 2021). A site's number counts its element's sites in the structure's order.", "The remaining notes are on the crystal's structure and ground state.", "The gap in r²SCAN+rVV10 is typically 20 to 30% too narrow, by our tests."], "caution": "Some of these results are doubtful; see the notes after them.", "values": {"sites": {"Rb": {"Vzz_1e21_V_per_m2": 4.08, "asymmetry": 0.7, "isotope": "87Rb", "quadrupole_coupling_size_MHz": 13.2, "highest_NQR_line_MHz": 7.09}, "Sc1": {"Vzz_1e21_V_per_m2": -0.63, "asymmetry": 0.88, "Vzz_axis": "at 68° to its shortest bond (to Se)", "isotope": "45Sc", "quadrupole_coupling_size_MHz": 3.35, "highest_NQR_line_MHz": 0.657}, "Sc2": {"Vzz_1e21_V_per_m2": -0.44, "asymmetry": 0.78, "Vzz_axis": "towards a neighbouring Se", "isotope": "45Sc", "quadrupole_coupling_size_MHz": 2.32, "highest_NQR_line_MHz": 0.466}, "Sc3": {"Vzz_1e21_V_per_m2": -0.81, "asymmetry": 0.37, "Vzz_axis": "towards a neighbouring Se", "isotope": "45Sc", "quadrupole_coupling_size_MHz": 4.32, "highest_NQR_line_MHz": 0.912}, "Se1": {"Vzz_1e21_V_per_m2": -3.43, "asymmetry": 0.84}, "Se2": {"Vzz_1e21_V_per_m2": -5.36, "asymmetry": 0.94}, "Se3": {"Vzz_1e21_V_per_m2": 1.32, "asymmetry": 0.23}, "Se4": {"Vzz_1e21_V_per_m2": 2.01, "asymmetry": 0.22}}}, "structure": {"cell": {"a": 19.843, "b": 3.873, "c": 9.534, "beta": 104.23}, "sites": [["Rb", "2a", 0, 0, 0], ["Sc", "2d", 0, 0.5, 0.5], ["Sc", "4i", 0.156, 0, 0.4663], ["Sc", "4i", 0.2042, 0, 0.8441], ["Se", "4i", 0.0763, 0, 0.6577], ["Se", "4i", 0.2653, 0, 0.3452], ["Se", "4i", 0.3335, 0, 0.0037], ["Se", "4i", 0.4162, 0, 0.6858]], "relaxed_in": "r²SCAN+rVV10", "starting_structure": "a calculated one from the Alexandria database"}, "ground_state": {"method": "r²SCAN+rVV10", "program": "dft", "energy_above_hull_meV_per_atom": 0, "magnetic_order": "none"}, "notes_on_the_results": {"notes": ["Where the asymmetry is near 1, Vzz's sign and axis say little."]}, "run_times": {"this_property": ["r²SCAN+rVV10 single point with electric field gradients (14 atoms, 120 k-points): 19 s on 16 vCPUs (Intel Xeon)."]}}